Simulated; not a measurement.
{"formula": "Sb2S3", "space_group": "Pnma", "property": "band gap's change with temperature", "method": {"name": "the non-adiabatic theory of Allen, Heine and Cardona, with r²SCAN's electrons and harmonic phonons from displaced atoms in a supercell", "program": "VASP 6.6.1, with our DFT code for the Born charges and the electronic permittivity; UPET 0.3.1 for the learned potentials; phonopy 4.13.0 to test the phonons; and our own scripts for the force constants, the longest polar waves and Fröhlich's estimate", "known_error": "In our tests on tetrahedral group IV, III–V and II–VI semiconductors, 12 slopes near 300 K were typically 12% off measurement, mostly too gentle, and 15 zero-point shifts 40% off (most against the values in Miglio et al., arXiv:2011.12765), mostly too large in size, but other crystals may err far more: in LiH the method missed nearly all of the gap's measured fall from 0 to 300 K."}, "notes": ["The phonons were calculated in one supercell, of 60 atoms and with one wave vector for its electrons, and interpolated to a mesh of 8×20×8, with a correction for longer polar waves.", "A broadening of the levels by 20 meV leaves the polar phonons' part of the slope unsure by about 20%, and usually too steep.", "With Sb, spin–orbit coupling can change an edge and its shift.", "Each shift, and each change of the cell, is from the static crystal, whose atoms are at rest. A band edge's shift is positive upward in energy. The edges' wave vectors are the ground state's, and a real or warm crystal may order its valleys otherwise. Excitons, spin–orbit coupling and the phonons' anharmonicity are left out.", "The vibrations are calculated without rVV10, in the cell that was relaxed with it.", "Fröhlich's binding, αħω, is what the field of the polar phonons alone would give a carrier at its band edge, and is only for comparison. Its mass is the square of the mean of √m over directions and over the edge's bands, a polar phonon's energy from the edge.", "A band edge's k is in the reciprocal vectors of the cell that is given.", "The remaining notes are on the crystal's structure and ground state.", "The gap in r²SCAN+rVV10 is typically 20 to 30% too narrow, by our tests."], "caution": "Some of these results are doubtful; see the notes after them.", "values": {"slope_at_300_K_meV_per_K": null, "zero_point_shift_meV": null, "shift_at_300_K_meV": null}, "structure": {"cell": {"a": 11.479, "b": 3.842, "c": 11.214}, "sites": [["Sb", "4c", 0.0289, 0.25, 0.1732], ["Sb", "4c", 0.3526, 0.25, 0.965], ["S", "4c", 0.0496, 0.25, 0.6223], ["S", "4c", 0.2046, 0.25, 0.3091], ["S", "4c", 0.376, 0.25, 0.5608]], "relaxed_in": "r²SCAN+rVV10", "starting_structure": "a calculated one from the Materials Project"}, "measured": ["The measured band gap is 1.7 eV, at an unstated temperature, from the onset of absorption, on a thin single-crystal flake, taken here to be of the form with space group Pnma (Yang et al., Nature Communications, 2019).", "A measured gap includes the effects of vibrations and of spin–orbit coupling, which usually narrow it, and an optical one is lower again by the exciton's binding. Where the gap is indirect, a value that isn't said to be direct or indirect may be the lowest direct gap."], "ground_state": {"method": "r²SCAN+rVV10", "program": "our DFT code", "energy_above_hull_meV_per_atom": 0, "band_gap_eV": 1.47, "band_gap_with_spin_orbit_eV": 1.42, "magnetic_order": "none"}, "notes_on_the_results": {"notes": ["No value is given.", "In r²SCAN a phonon branch is imaginary or nearly so between the wave vectors that were calculated.", "Either the crystal is close to a distortion or the interpolation fails, and harmonic averages can't be trusted.", "The run's numbers follow all the same, and may be far off.", "At a fixed lattice, zero-point motion moves the valence edge (at Γ) by +40 meV and the conduction edge (at the zone-boundary point k = (0, 0, 0.5)) by −64, and so the gap by −104.", "At 300 K these are +76, −185 and −261 meV.", "For comparison, the long-range field of polar phonons alone would bind a hole by 35 meV (α = 1.4, with ⟨√m⟩² = 0.67 electron masses), and an electron by 35 meV (α = 1.4, with ⟨√m⟩² = 0.67 electron masses).", "That is Fröhlich's αħω, with ε∞ = 11.2, ε₀ = 66.3 and a mean polar phonon of 25 meV.", "The phonons' mean energy is 21 meV.", "The atoms' root mean square displacements along one axis at 0 and 300 K are, in pm: S 5.6 and 13.1; Sb 4.5 and 14.6.", "The thermal expansion is left out, since in the learned potential PET-OMAD, which relaxes the structure in place of DFT, some modes change so steeply with strain that the approximation fails by 300 K, as it does near a soft mode or in a very anharmonic crystal.", "Taken at face value it gives a mean linear coefficient of 15.4 × 10⁻⁶/K.", "Without the expansion there are no totals.", "At a fixed lattice, the gap changes by −0.675 meV/K near 300 K.", "None of these shifts is settled.", "Halving that mesh moves the shifts at 0 and 300 K by 18 and 23 meV, and the slope by 0.15 meV/K, so they are rough.", "Some phonons come out imaginary or next to zero from the interpolation, and the imaginary ones are left out.", "In VASP's runs for the vibrations, the gap between the wave vectors of the ground state's edges is 1.47 eV before any shift.", "The learned potential has no dispersion forces, which layers, chains and molecules need, and that may be why its expansion fails.", "The modes that slide, turn and bend the chains are therefore rough, and so is the slope, which they feed.", "The remaining notes are on the crystal's structure and ground state.", "The crystal's relaxation began in space group Pmn2_1 with 20 atoms in the primitive cell, and ended within 0.03 Å of the higher symmetry of space group Pnma.", "Only estimates put some other structures of this formula higher, so one may still be lower. They rest partly on a stored DFT result in ABINIT's r²SCAN, shifted by a fit to the scale of our DFT code's r²SCAN+rVV10, and partly on a structure that a learned potential relaxed, and DFT didn't."]}, "run_times": {"this_property": ["Our DFT code, r²SCAN single point (20 atoms, 32 k-points): 14 s on 4 vCPUs (AMD EPYC).", "Our DFT code, r²SCAN DFPT permittivity and Born charges with their ground state (20 atoms, 32 k-points, 160-point k-mesh for the field's response in a reduced basis): 11 min on 16 vCPUs (AMD EPYC).", "The learned potential PET-OMAD, relaxation, and quasi-harmonic phonons in supercells (20-atom unit cell): 2.9 min on 4 vCPUs (Intel Xeon).", "Our DFT code, r²SCAN+rVV10 single point with band energies, 2 runs (20 atoms, 20 k-points, bands at 17 k-points): 8 to 11 s each on 16 vCPUs (AMD EPYC)."]}}